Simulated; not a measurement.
{"formula": "CePrGeBr2", "space_group": "P3m1", "property": "band gap", "method": {"name": "HSE06, without phonons or spin–orbit coupling", "program": "our DFT code", "known_error": "We have no test on such magnets, and in our tests on 44 magnetic insulators of 3d metals HSE06 missed the measured gap by 0.7 eV on average."}, "notes": ["Whether the gap is direct is judged in the zone of the magnetic cell, which is twice as large as the crystal's primitive cell and folds its bands.", "Real 4f levels can lie within the gap, and absorb light below it.", "The remaining notes are on the crystal's structure and ground state.", "Pr is calculated as trivalent, with its 4f electrons held in the core, so their moment and levels are left out. Its PAW file is pslibrary's, regenerated with an added f projector that was set by agreement with VASP.", "r²SCAN leaves the 4f electron of trivalent Ce at the Fermi level, which can make an insulator a metal. A partly filled 4f shell has several states in r²SCAN, and a calculation can end in one that is up to 0.1 eV per atom above the lowest.", "r²SCAN+rVV10 can choose the wrong magnetic order, or give one to a crystal that really has none."], "caution": "The crystal's structure or ground state is in some doubt; see the notes after the results.", "values": {"band_gap_eV": 0.56, "gap_type": "indirect", "least_direct_gap_eV": 0.6}, "structure": {"cell": {"a": 4.331, "c": 9.897}, "sites": [["Ce", "1a", 0, 0, 0], ["Pr", "1b", "1/3", "2/3", 0.3403], ["Ge", "1c", "2/3", "1/3", 0.1694], ["Br", "1a", 0, 0, 0.52], ["Br", "1b", "1/3", "2/3", 0.8229]], "relaxed_in": "r²SCAN+rVV10", "starting_structure": "a calculated one from the Open Quantum Materials Database"}, "ground_state": {"method": "r²SCAN+rVV10", "program": "our DFT code", "energy_above_hull_meV_per_atom": 0, "band_gap_eV": 0.1, "magnetic_order_without_the_4f_moments_of_Pr": "antiferromagnetic", "kind_of_order_is_decided_in_this_method": false}, "notes_on_the_results": {"notes": ["The remaining notes are on the crystal's structure and ground state.", "The magnetic order is undecided, since the lowest states are too close to rank with confidence.", "An earlier run with moments ended about 56 meV per atom below the ground state that is given, in a state of the electrons that the final runs didn't find again. So the crystal's energy is probably too high by about that, and the differences between its magnetic orders are in doubt."]}, "run_times": {"this_property": ["Our DFT code, HSE06 single point with band energies, 3 runs (10 atoms, 30 k-points, spin-polarised): from 7.2 min (bands at 6 k-points) to 12 min (bands at 7 k-points) on 16 vCPUs, summing to 28 min.", "Our DFT code, PBEsol+U single point, 2 runs (10 atoms, 10 k-points, spin-polarised): 9 to 45 s each on 4 vCPUs (AMD EPYC).", "Our DFT code, PBEsol+U search for the lowest filling of the orbitals (10 atoms, 10 k-points, spin-polarised, light settings): 21 s on 4 vCPUs (AMD EPYC).", "Together these used 7.5 vCPU-hours."]}}